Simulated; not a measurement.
{"formula": "Cu3Sn", "space_group": "I4/mmm", "property": "relaxed structure and formation energy", "method": {"name": "r²SCAN", "program": "dft", "known_error": "On alloys and other crystals with few anions or none in our tests, it missed measured formation enthalpies by 0.05 eV per atom and volumes by 1.5% on average. Its competing phases and elements may have used one too. Put on one zero, their energies agreed within 0.13 meV per atom in nine of ten, but about one magnetic run in fifty ended in another state."}, "notes": ["A learned potential took the relaxation's first steps, and DFT finished it. No distortion of lower symmetry was looked for, except any that an order of spins or orbitals brings, so the crystal may be unstable against one.", "The values with spin–orbit coupling rest on a further run, with no atom moved. All the others leave it out.", "The hull is built from a list of measured and predicted phases of these elements, in the same method. Most of those were relaxed by a learned potential and then loosely by DFT, which in a few left the potential's cell as it was.", "In our tests the cohesive energies of 22 transition metals missed by 0.4 eV per atom on average, and a compound carries its elements' errors in proportion.", "The states at the Fermi level are averaged over about 0.1 eV.", "A label such as Cu1 counts that element's sites, in the structure's order.", "The formation energy is relative to fcc Cu and grey Sn.", "r²SCAN puts grey tin, the reference for Sn, about 0.1 eV per atom too far below white tin, the metal (against the real difference in Mehl et al., arXiv:2010.07168). So a metal's formation energy can be about 0.1 eV too high for each Sn atom, as our fit to measured intermetallics also finds, with a wide scatter. That changes its energy above the hull only where elemental Sn is a competing phase."], "values": {"formation_energy_eV_per_atom": 0.068, "energy_above_hull_meV_per_atom": 68, "cohesive_energy_eV_per_atom": 3.67, "band_gap_eV": 0.0, "states_at_fermi_level_per_eV_per_atom": 0.22, "unenhanced_sommerfeld_coefficient_mJ_per_K2_per_mol_of_atoms": 0.52, "density_g_per_cm3": 9.17, "volume_Å3_per_atom": 14.0, "magnetic_order": "none", "formation_energy_with_spin_orbit_eV_per_atom": 0.069, "band_gap_with_spin_orbit_eV": 0.0, "states_at_fermi_level_with_spin_orbit_per_eV_per_atom": 0.22, "dimensions_of_bonding": 3, "is_polar": false, "nearest_neighbours_Å": {"Cu–Cu": 2.7, "Cu–Sn": 2.7}, "neighbours": {"Cu1": "8 Cu at 2.70 Å and 4 Sn at 2.72 Å [cuboctahedron]", "Cu2": "8 Cu (4 at 2.70 and 4 at 2.72 Å) and 4 Sn at 2.70 Å [cuboctahedron]", "Sn": "12 Cu (8 at 2.70 and 4 at 2.72 Å) [cuboctahedron]"}, "shortest_distances_of_other_pairs_Å": {"Sn–Sn": 3.85}, "lowest_mixture_of_other_formulas": [{"formula": "Cu", "share_of_atoms": 0.75}, {"formula": "Sn", "share_of_atoms": 0.25}], "energy_above_that_mixture_meV_per_atom": 68}, "measured": ["Measured on Cu3Sn (Cmcm): band gap 0 eV (metallic, no gap).", "Measured on Cu3Sn (phase not stated): band gap 0 eV (a metal, no gap).", "Measured on Cu3Sn (phase not stated): density 8.9 g/cm³ (298 K).", "Measured on Cu3Sn (orthorhombic Cu3Ti type, Pmmn): density 8.9 g/cm³.", "Measured on Cu3Sn (ε): formation enthalpy -31 kJ/mol, or -0.081 eV/atom (298 K).", "Measured on Cu3Sn (ε): formation enthalpy -30 kJ/mol.", "Measured on Cu3Sn (ε): formation enthalpy -31 kJ/mol (298 K).", "Measured on Cu3Sn (Cmcm): volume 14.29 Å³/atom (293 K, diffraction)."], "structure": {"cell": {"a": 3.851, "c": 7.552}, "sites": [["Cu", "2a", 0, 0, 0], ["Cu", "4d", 0, 0.5, 0.25], ["Sn", "2b", 0, 0, 0.5]], "relaxed_in": "r²SCAN", "before_relaxation": {"source": "a calculated one from the Alexandria database", "space_group": "I4/mmm", "cell": {"a": 3.909, "c": 7.61}, "sites": [["Cu", "2a", 0, 0, 0], ["Cu", "4d", 0, 0.5, 0.25], ["Sn", "2b", 0, 0, 0.5]]}}, "notes_on_the_results": {"notes": ["Another structure of this formula, one from the Materials Project in space group P6_3/mmc, lies 41 meV per atom below the crystal. That structure has a formation energy of 0.026 eV per atom and 14.0 Å³ per atom, and is listed with 8 atoms in its primitive cell. On its own mesh of k-points, that structure's gap is zero in r²SCAN. The Materials Project or the COD lists a sample in that space group.", "No lower state came from starting with parallel spins."]}, "run_times": {"relaxation_and_ground_state": ["The learned potential PET-MAD, first guess at the structure, which DFT may not use (4 atoms): 14 s on 4 vCPUs (Intel Xeon).", "r²SCAN single point, 4 runs (4 atoms): from 5 s (600 k-points, light settings) to 7 s (600 k-points, spin-polarised, light settings) on 4 vCPUs (AMD EPYC), summing to 25 s.", "r²SCAN relaxation (4 atoms, 800 k-points, 8 steps): 12 s on 4 vCPUs (AMD EPYC).", "r²SCAN relaxation (4 atoms, 3,456 k-points, 7 steps): 13 s on 16 vCPUs (AMD EPYC).", "r²SCAN single point with band energies (4 atoms, 800 k-points, bands at 301 k-points): 9 s on 4 vCPUs (AMD EPYC).", "r²SCAN single point with density of states (4 atoms, 15×15×15 k-mesh): 12 s on 4 vCPUs (AMD EPYC).", "r²SCAN+SOC single point with density of states (4 atoms, 15×15×15 k-mesh): 19 s on 16 vCPUs (AMD EPYC).", "Together these used 13 vCPU-minutes."]}}